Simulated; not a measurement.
{"formula": "Bi2MnTe4", "space_group": "C2/m", "property": "relaxed structure and formation energy", "method": {"name": "r²SCAN+rVV10", "program": "dft"}, "notes": ["A learned potential took the relaxation's first steps, and DFT finished it. No distortion of lower symmetry was looked for, except any that an order of spins or orbitals brings, so the crystal may be unstable against one.", "The values with spin–orbit coupling rest on a further run, with no atom moved and the spins started along c. All the others leave it out. In our tests on four compounds of Pb, formation energies lay 0.12 eV per atom below measured enthalpies on average without the coupling, and 0.03 below with it.", "The hull is built from a list of measured and predicted phases of these elements, in the same method. Most of those were relaxed by a learned potential and then loosely by DFT, which in a few left the potential's cell as it was.", "In our tests the cohesive energies of 22 transition metals missed by 0.4 eV per atom on average, and a compound carries its elements' errors in proportion.", "Without spin–orbit coupling, which lowers free atoms of Tl, Pb, Bi and Po, the cohesive energy is too high.", "A label such as Bi1 counts that element's sites, in the structure's order.", "A non-collinear magnetic order, of which none was calculated, may be lower.", "Its gap is called direct or indirect in the zone of the magnetic cell, which is twice as large as the crystal's primitive cell and folds its bands.", "Its band edges weren't searched for again with spin–orbit coupling, so its gap with that may be too wide. Its two gaps alone don't show whether spin–orbit coupling has inverted the bands.", "Without spin–orbit coupling, the gap in r²SCAN+rVV10 of a compound of Pb, Bi or Po can be far wider than the real one, as it is in PbTe and Bi₂Te₃.", "With spin–orbit coupling a gap in r²SCAN+rVV10 is usually too narrow, unless the bands are inverted, so it needn't be nearer the real one than the gap without.", "r²SCAN+rVV10 can choose the wrong magnetic order, or give one to a crystal that really has none."], "structure": {"cell": {"a": 14.202, "b": 4.324, "c": 16.332, "beta": 115.98}, "sites": [["Bi", "4i", 0.2228, 0, 0.3756], ["Bi", "4i", 0.3531, 0, 0.1377], ["Mn", "2a", 0, 0, 0], ["Mn", "2c", 0, 0, 0.5], ["Te", "4i", 0.0179, 0, 0.1772], ["Te", "4i", 0.168, 0, 0.6809], ["Te", "4i", 0.3411, 0, 0.9528], ["Te", "4i", 0.4051, 0, 0.5617]], "relaxed_in": "r²SCAN+rVV10", "before_relaxation": {"source": "a guess, made by putting other elements into another crystal's structure, and relaxing or resizing it with learned potentials", "space_group": "C2/m", "cell": {"a": 14.243, "b": 4.379, "c": 16.546, "beta": 115.36}, "sites": [["Bi", "4i", 0.2256, 0, 0.3768], ["Bi", "4i", 0.3536, 0, 0.1323], ["Mn", "2a", 0, 0, 0], ["Mn", "2c", 0, 0, 0.5], ["Te", "4i", 0.016, 0, 0.1756], ["Te", "4i", 0.1647, 0, 0.6782], ["Te", "4i", 0.3428, 0, 0.9512], ["Te", "4i", 0.4025, 0, 0.5591]]}}, "values": {"formation_energy_eV_per_atom": -0.328, "energy_above_hull_meV_per_atom": 25, "cohesive_energy_eV_per_atom": 2.98, "band_gap_eV": 1.0, "gap_is_direct": false, "least_direct_gap_eV": 1.05, "density_g_per_cm3": 7.25, "volume_Å3_per_atom": 32.2, "magnetic_order": "antiferromagnetic", "kind_of_order_is_decided_in_this_method": true, "net_moment_μB_per_formula_unit": 0.0, "formation_energy_with_spin_orbit_eV_per_atom": -0.272, "band_gap_with_spin_orbit_eV": 0.51, "dimensions_of_bonding": 3, "is_polar": false, "nearest_neighbours_Å": {"Mn–Te": 2.79, "Bi–Te": 2.95}, "neighbours": {"Bi1": "6 Te at 3.01 to 3.27 Å [BiTe₆ octahedron, angles 83 to 93°]", "Bi2": "5 Te (1 at 2.95, 2 at 3.04 and 2 at 3.30 Å) [2 more Te at 3.78 Å]", "Mn1 and Mn2": "6 Te at 2.79 to 2.97 Å [MnTe₆ octahedron, angles 86 to 94°]", "Te1": "1 Mn at 2.79 Å and 3 Bi (2 at 3.04 and 1 at 3.27 Å)", "Te2": "1 Mn at 2.87 Å and 2 Bi at 3.03 Å", "Te3 and Te4": "3 Bi at 2.95 to 3.30 Å and 2 Mn at 2.95 to 2.97 Å"}, "lowest_mixture_of_other_formulas": [{"formula": "Bi2Te3", "space_group": "R-3m", "share_of_atoms": 0.714, "formation_energy_eV_per_atom": -0.268, "structure_is_from": "the Materials Project"}, {"formula": "MnTe", "space_group": "P4/nmm", "share_of_atoms": 0.286, "formation_energy_eV_per_atom": -0.568, "structure_is_from": "our own calculations"}], "energy_above_that_mixture_meV_per_atom": 25}, "measured": ["Measured on Mn(BiTe2)2 (R-3m): band gap 0.17 eV (single crystal, 30 K, infrared interband onset).", "Measured on MnBi2Te4 (R-3m): volume 31.69 Å³/atom (diffraction)."], "notes_on_the_results": {"notes": ["Through its 6 Te, Bi1 shares edges with 4 Bi and 3 Mn, and corners with 2 Bi (Bi–Te–Bi 119°) and 3 Mn. Through its 5 Te, Bi2 shares edges with 4 Bi and 3 Mn, and corners with 2 Bi (Bi–Te–Bi 119°) and 2 Mn. Through its 6 Te, Mn1 shares edges with 6 Bi and 2 Mn, and corners with 6 Bi. Through its 6 Te, Mn2 shares edges with 6 Bi and 2 Mn, and corners with 4 Bi.", "The formation energy is relative to rhombohedral Bi, antiferromagnetic δ-Mn (lower in r²SCAN+rVV10 than its usual form) and trigonal Te.", "Another structure of this formula, a measured one (COD 7210230) in space group R-3m, lies 13 meV per atom below the crystal. That structure has a formation energy of −0.341 eV per atom and 32.1 Å³ per atom, and is listed with 7 atoms in its primitive cell. On its own mesh of k-points, that structure's gap is 0.9 eV in r²SCAN+rVV10 (a full calculation may find another magnetic order, and a gap that differs by about 1 eV).", "The MnTe in the mixture lies 12 meV per atom below its usual form, which is in space group P6_3/mmc (COD 1537607).", "The relaxed crystal is itself among the listed phases, one built by analogy with a form of Bi₂MnSe₄."], "on_the_method": {"known_error": "On compounds with a large volume per atom in our tests, it missed measured formation enthalpies by 0.06 eV per atom and volumes by 1.7% on average. Its competing phases and elements may have used any of our builds. Put on one zero, their energies agreed within 0.13 meV per atom in nine of ten, but about one magnetic run in fifty ended in another state."}}, "run_times": {"relaxation_and_ground_state": ["The learned potential PET-OMat, first guess at the structure, which DFT may not use (14 atoms): 10 s on 4 vCPUs (AMD EPYC).", "r²SCAN+rVV10 single point, 20 runs (spin-polarised): from 9 s (14 atoms, 54 k-points, light settings) to 89 s (56 atoms, 20 k-points, light settings) on 16 vCPUs, summing to 11 min.", "r²SCAN+rVV10 relaxation (14 atoms, 54 k-points, spin-polarised, 7 steps): 41 s on 16 vCPUs (AMD EPYC).", "r²SCAN+rVV10 single point with band energies, 3 runs (28 atoms, spin-polarised): from 28 s (15 k-points, bands at 13 k-points) to 98 s (60 k-points, bands at 47 k-points) on 16 vCPUs (AMD EPYC), summing to 3.3 min.", "r²SCAN+rVV10+SOC single point with band energies (28 atoms, 15 k-points, bands at 13 k-points): 1.8 min on 16 vCPUs (AMD EPYC).", "Together these used 4.4 vCPU-hours."]}}